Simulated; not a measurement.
{"formula": "Fe3ZnAl4", "space_group": "P4/mmm", "property": "optical response and colour of a metal", "method": {"name": "r²SCAN", "program": "dft", "known_error": "In our tests on 21 metals, its reflectance near 633 nm missed the measured one by 4 percentage points in the median, but by 19 to 28 in copper, TiN and AuAl₂, and in an earlier test by 38 in VN."}, "notes": ["The spectrum is that of independent particles, without local fields or spin–orbit coupling. The free electrons' damping isn't calculated, but taken as 0.1 eV. The transitions between bands are smeared by 0.1 eV, and their lifetimes, which would smooth peaks and dips, are left out.", "A reflectance is a flat surface's at normal incidence, and the colour is that of its mirror reflection in daylight. They and ε are means over polarisations. The film is free-standing and has that mean ε, and the sunlight is AM1.5G. The sphere is far smaller than the wavelength, and a value for a range is a mean over photon energy.", "These are the figures of the magnetic order that is given, and can change much with that order. The plasma energy and colour can be far off if the moments are false.", "The lowest plasmon is taken as the first energy at which ε₁ rises through zero with an ε₂ under 2, or under 5 if that zero is sharp. The strongest peak of energy loss can lie far higher. Over 8 eV ε₁ often grazes zero, so the plasmon can be many eV wide, and another zero could have counted. Its energy hasn't been tested against measurement.", "The remaining notes are on the crystal's structure and ground state.", "r²SCAN puts the magnetic metals Cr, Fe and Co too low in energy beside many of their compounds, so one that has been made can seem unstable, most of all where that element is among its competing phases.", "r²SCAN can give a metal moments that are too large, or that the real one lacks, and can choose the wrong order."], "caution": "The crystal's structure or ground state is in some doubt; see the notes after the results.", "structure": {"cell": {"a": 3.748, "c": 7.483}, "sites": [["Fe", "1a", 0, 0, 0], ["Fe", "1b", 0, 0, 0.5], ["Fe", "1c", 0.5, 0.5, 0], ["Zn", "1d", 0.5, 0.5, 0.5], ["Al", "4i", 0, 0.5, 0.2432]], "relaxed_in": "r²SCAN", "starting_structure": "a calculated one from the Alexandria database"}, "values": {"unscreened_plasma_energy_of_free_electrons_eV": 3.58, "least_unscreened_plasma_energy_over_polarisations_eV": 3.52, "polarisation_of_plasmon_and_onset": "none, as they are those of the mean ε", "lowest_plasmon_eV": 17.36, "interband_onset_eV": null, "reflectance_percent": {"450 nm": 54, "550 nm": 52, "633 nm": 53, "650 nm": 53}, "permittivity_at_633_nm": {"ε1": 6.6, "ε2": 24}, "interband_ε2": {"0.5 eV": 36, "0.75 eV": 39, "1 eV": 32, "1.25 eV": 27, "1.5 eV": 26, "2 eV": 24, "3 eV": 20, "5 eV": 13}, "colour_CIELAB": {"L*": 78, "a*": 1, "b*": -1, "C*": 2}, "sunlight_absorbed_by_an_opaque_piece_percent": 45, "daylight_through_a_10_nm_film_percent": 19, "width_of_hyperbolic_range_eV": 0.0, "absorption_of_a_small_sphere_in_water_um2_per_um3": {"400 to 700 nm": 11, "700 to 1350 nm": 4.5}, "mean_interband_ε2_from_800_to_2500_nm": 32}, "ground_state": {"method": "r²SCAN", "program": "dft", "energy_above_hull_meV_per_atom": 56, "magnetic_order": "ferrimagnetic"}, "notes_on_the_results": {"notes": ["The free electrons' plasma energy is 3.58 eV (3.6 across c and 3.5 along c). The mean ε₁ first rises through zero at 0.58 eV, but with an ε₂ of 42 that is too damped to count as a plasmon. The lowest zero that is sharp, or has little loss, is the plasmon at 17.36 eV.", "The mean ε₂ of the transitions between bands is already over 1 at 0.3 eV, the lowest energy that is looked at, so no onset is given. A clear window, in which it stays under 1 just above the plasmon, is looked for only where the plasmon lies under 5 eV.", "At 633 nm, depending on the polarisation, it reflects 53% across c and 55% along c, a contrast of 2 points.", "The absorption of a small sphere of it in water has no strong, clear peak between 0.5 and 5 eV, but rises to 43 μm² per μm³ by 5 eV. The sphere's plasmon needs ε₁ near −3.5 and a small ε₂.", "From 3.22 eV to 3.68 eV, ε₁ is negative for one polarisation and positive for another, and that is the widest of several such stretches. But to count as hyperbolic it has to be larger in size than ε₂ in both, and no such range is 0.05 eV wide. Within that stretch it comes nearest at 3.48 eV, where ε is 0.52 + 15i across c and −3.1 + 14i along c.", "The remaining notes are on the crystal's structure and ground state.", "The crystal's relaxation moved far from the starting structure.", "Against the structure on which the magnetic orders were first compared, the lowest one's relaxation strains the crystal by up to 2.2%."]}, "run_times": {"this_property": ["r²SCAN single point with independent-particle optics (8 atoms, 968 k-points, 484-point k-mesh for the optics, 87 bands, k·p interpolation between the k-points, spin-polarised): 88 s on 4 vCPUs (AMD EPYC)."]}}